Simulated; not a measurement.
{"formula": "Mg2Ag4ZnGa2", "space_group": "C2/m", "property": "Bader charges", "method": {"name": "r²SCAN, with Bader's analysis of the density", "program": "our DFT code", "known_error": "In our tests on over 100 crystals, our DFT code's and VASP's mean charges of an element differed by 0.01 e in the median, and by about 0.3 e at most, in perchlorates, where our DFT code's match a calculation with all the electrons."}, "notes": ["Sites are numbered by element in the order of the structure's list, and are given only where an element's atoms differ by 0.05 e or more.", "A Bader charge is not an oxidation state: in a salt it's usually smaller, and in an alloy it also counts how the atoms share the space.", "Our own script averages the atoms' charges, and gives any maximum of the density on a bond between two like atoms of a non-metal or metalloid to those atoms.", "Electrons between the atoms, as in an electride, count as an atom's unless the density has a maximum there."], "structure": {"cell": {"a": 14.368, "b": 3.156, "c": 7.552, "beta": 115.26}, "sites": [["Mg", "4i", 0.1326, 0, 0.6498], ["Ag", "4i", 0.1913, 0, 0.3269], ["Ag", "4i", 0.4809, 0, 0.6892], ["Zn", "2a", 0, 0, 0], ["Ga", "4i", 0.3312, 0, 0.9923]], "relaxed_in": "r²SCAN", "starting_structure": "a calculated one from the Alexandria database"}, "values": {"mean_charges_e": {"Mg": 1.56, "Ag": -0.69, "Zn": 0.24, "Ga": -0.3}, "charges_of_unlike_sites_e": {"Ag1": -0.52, "Ag2": -0.86}, "mean_basin_volumes_Å3": {"Mg": 6.2, "Ag": 22.1, "Zn": 14.2, "Ga": 19.9}}, "ground_state": {"method": "r²SCAN", "program": "our DFT code", "energy_above_hull_meV_per_atom": 43, "magnetic_order": "none"}, "run_times": {"this_property": ["Our DFT code, r²SCAN single point with Bader charges (9 atoms, 648 k-points): 13 s on 16 vCPUs (AMD EPYC)."]}}